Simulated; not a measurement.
{"formula": "C9H10HoNO9", "space_group": "P-1", "property": "effective masses", "method": {"name": "r²SCAN+rVV10 without spin–orbit coupling or phonons, as the bare bands' conductivity masses, averaged over each edge's carriers at 300 K", "program": "Our DFT code and BoltzTraP2 26.3.1"}, "notes": ["A carrier's mass is the harmonic mean over directions.", "The distance to the next band is the least at one k-point, among the states within 0.1 eV of the edge.", "A density-of-states mass gives the effective density of states at 300 K, and can lie under the conductivity mass where a band isn't parabolic.", "Real 4f levels, which are left out, can lie within the gap, and then take the place of a band edge.", "Values are capped at 50 mₑ. A heavier mass is only rough, and the interpolation's noise can make it far too light.", "Coordinates of k are in the reciprocal axes of the conventional cell.", "The remaining notes are on the crystal's structure and ground state.", "Ho is calculated as trivalent, with its 4f electrons held in the core, so their moment and levels are left out. Its PAW file is pslibrary's, regenerated with an added f projector that was set by agreement with VASP.", "The gap in r²SCAN+rVV10 is usually too narrow, but the 4f levels that are left out, above all Pr's and Tb's, can really lie inside a wide gap, and make the real one narrower still."], "caution": "Some of these results are doubtful; see the notes after them.", "values": {"electron_mass_mₑ": 18, "electron_masses_by_direction_mₑ": {"at 12° from c": 10, "at 14° from the normal to the ac plane": 28, "at 14° from a": 33}, "electron_mass_within_layers_mₑ": 28, "electron_density_of_states_mass_mₑ": 13, "effective_density_of_conduction_states_at_300_K_per_cm3": 1.1e+21, "conduction_bottom_at": "near k = (0.38, 0.04, −0.42)", "distance_to_the_next_conduction_band_eV": 0.0, "hole_mass_mₑ": "over 50", "hole_masses_by_direction_mₑ": {"at 19° from [110]": 40, "at 10° from [1−10]": 47, "normal to the ab plane": "over 50"}, "hole_mass_within_layers_mₑ": 43, "hole_density_of_states_mass_mₑ": 16, "effective_density_of_valence_states_at_300_K_per_cm3": 1.7e+21, "valence_top_at": "zone-boundary point k = (0.5, −0.5, 0)", "distance_to_the_next_valence_band_eV": 0.09}, "structure": {"cell": {"a": 7.155, "b": 8.399, "c": 10.31, "alpha": 106.22, "beta": 98.81, "gamma": 94.37}, "sites": [["N", "2i", 0.1751, 0.0456, 0.4164], ["H", "2i", 0.0248, 0.6405, 0.6343], ["H", "2i", 0.0317, 0.7373, 0.2618], ["H", "2i", 0.1041, 0.0446, 0.3218], ["H", "2i", 0.1627, 0.501, 0.6127], ["H", "2i", 0.1779, 0.6351, 0.3599], ["H", "2i", 0.2757, 0.7379, 0.2525], ["H", "2i", 0.3381, 0.3197, 0.727], ["H", "2i", 0.3403, 0.7879, 0.5881], ["H", "2i", 0.4188, 0.453, 0.1011], ["H", "2i", 0.4013, 0.3455, 0.198], ["Ho", "2i", 0.2613, 0.7424, 0.9075], ["C", "2i", 0.0319, -0.0011, 0.0743], ["C", "2i", 0.0884, 0.4622, 0.0245], ["C", "2i", 0.1733, 0.7433, 0.3216], ["C", "2i", 0.2133, 0.1999, 0.5141], ["C", "2i", 0.2203, 0.8997, 0.4385], ["C", "2i", 0.3042, 0.2015, 0.6469], ["C", "2i", 0.3072, 0.9026, 0.5674], ["C", "2i", 0.3475, 0.0552, 0.6724], ["C", "2i", 0.4361, 0.0574, 0.8153], ["O", "2i", 0.0544, 0.9199, 0.8365], ["O", "2i", 0.066, 0.3591, 0.0886], ["O", "2i", 0.1357, 0.6023, 0.6805], ["O", "2i", 0.1651, 0.3273, 0.4817], ["O", "2i", 0.1651, 0.9166, 0.096], ["O", "2i", 0.2432, 0.5137, -0.0043], ["O", "2i", 0.4464, 0.918, 0.8382], ["O", "2i", 0.5049, 0.5876, 0.8292], ["O", "2i", 0.4948, 0.1966, 0.902]], "relaxed_in": "r²SCAN+rVV10", "starting_structure": "a measured one from the Crystallography Open Database"}, "ground_state": {"method": "r²SCAN+rVV10", "program": "our DFT code", "energy_above_hull_meV_per_atom": 114, "magnetic_order_without_4f_moments": "none"}, "notes_on_the_results": {"notes": ["Holes, whose edge lies at the zone-boundary point k = (0.5, −0.5, 0): 39.8 mₑ at 19° from [110], 46.7 at 10° from [1−10] and 1500 normal to the ab plane, with a harmonic mean of 64. Within the layers the mass runs from 39.8 mₑ at 19° from [110] to 46.7 at 10° from [1−10], with a harmonic mean of 43.0. Their density-of-states mass, with all bands and valleys, is 16.4 mₑ. At the edge's own wavevector, the next band lies 0.21 eV lower. Among the states within 0.1 eV of the edge, that vertical distance falls to about 0.09 eV.", "HSE06 puts the conduction bottom at zone-boundary point k = (0.5, 0, −0.5), so the electrons' masses may differ from these.", "The remaining notes are on the crystal's structure and ground state.", "Its volume ends 8% smaller than in the measured structure from which it began. The calculation leaves out thermal and zero-point expansion."], "on_the_method": {"known_error": "We have no test on bands as narrow as its electrons' and holes', whose masses depend strongly on the functional, and whose real carriers often hop as small polarons."}}, "run_times": {"this_property": ["Our DFT code, r²SCAN+rVV10 single point with band energies, 5 runs (60 atoms, 18 k-points): from 13 s (bands at 2 k-points) to 77 s (bands at 320 k-points) on 16 vCPUs (AMD EPYC), summing to 4.3 min.", "BoltzTraP2, band interpolation and Boltzmann transport (60 atoms, 6 bands, 314 irreducible k-points): 3 s on 4 vCPUs (Intel Xeon).", "Together these used 69 vCPU-minutes."]}}